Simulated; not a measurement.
{"formula": "Cs3LiPu2S6", "space_group": "C2/m", "property": "relaxed structure and formation energy", "method": {"name": "r²SCAN+rVV10", "program": "dft", "known_error": "On compounds of Pa to Cm in our tests, with or without rVV10, it missed over 50 measured formation enthalpies by 0.07 to 0.08 eV per atom and 147 volumes by 2.2% on average."}, "notes": ["A learned potential took the relaxation's first steps, and DFT finished it. No distortion of lower symmetry was looked for, except any that an order of spins or orbitals brings, so the crystal may be unstable against one.", "The values with spin–orbit coupling rest on a further run, with no atom moved and the spins started along c. All the others leave it out. With Pa to Cm we haven't tested the coupling's effect on the formation energy against measurement, and it can differ much between functionals and between programs.", "The hull is built from a list of measured and predicted phases of these elements, in the same method. Most of those were relaxed by a learned potential and then loosely by DFT, which in a few left the potential's cell as it was.", "In our tests the cohesive energies of Th to Cm missed by up to 1 eV per atom.", "The density takes Pu's mass number as 244.", "A label such as Cs1 counts that element's sites, in the structure's order.", "Our list of phases has no other structure of this formula, so none was compared.", "A partly filled 5f shell has several states in r²SCAN, and a calculation can end in one that is up to 0.1 eV per atom above the lowest, with another gap and another ranking of the magnetic orders.", "The moments on plutonium are the spins alone, without the orbital moment, which opposes the spin and is usually as large or larger. The real moments on plutonium, and their order, may be quite different, or they may vanish. With five 5f electrons plutonium's real moment is about 1 μB at most, and with six it is zero, so a larger spin here doesn't mean a larger real moment.", "Plutonium has no stable isotope, so this crystal is radioactive.", "With spin–orbit coupling a gap in r²SCAN+rVV10 is usually too narrow, so it needn't be nearer the real one than the gap without.", "r²SCAN+rVV10 can choose the wrong magnetic order, or give one to a crystal that really has none."], "caution": "Some of these results are doubtful; see the notes after them.", "values": {"formation_energy_eV_per_atom": -1.69, "energy_above_hull_meV_per_atom": 29, "cohesive_energy_eV_per_atom": 4.17, "band_gap_eV": 0.64, "gap_is_direct": true, "least_direct_gap_eV": 0.64, "density_g_per_cm3": 5.27, "volume_Å3_per_atom": 28.54, "magnetic_order": "ferromagnetic", "kind_of_order_is_decided_in_this_method": false, "net_moment_μB_per_formula_unit": 8.0, "formation_energy_with_spin_orbit_eV_per_atom": -1.707, "band_gap_with_spin_orbit_eV": 0.51, "dimensions_of_bonding": 3, "is_polar": false, "nearest_neighbours_Å": {"Pu–S": 2.7, "Li–S": 2.81, "Cs–S": 3.42}, "neighbours": {"Cs1": "6 S (2 at 3.42 and 4 at 3.50 Å)", "Cs2": "6 S (2 at 3.43, 2 at 3.46 and 2 at 3.48 Å)", "Li": "6 S (2 at 2.81 and 4 at 2.89 Å) [LiS₆ octahedron, angles 83 to 97°]", "Pu": "6 S (2 at 2.70 and 4 at 2.71 Å) [PuS₆ octahedron, angles 81 to 95°]", "S1": "2 Pu at 2.70 Å, 1 Li at 2.81 Å and 3 Cs (1 at 3.42 and 2 at 3.46 Å)", "S2": "2 Pu at 2.71 Å, 1 Li at 2.89 Å and 3 Cs (1 at 3.43, 1 at 3.48 and 1 at 3.50 Å)"}, "shortest_distances_of_other_pairs_Å": {"Cs–Cs": 3.86}, "lowest_mixture_of_other_formulas": [{"formula": "CsPuS2", "space_group": "P6_3/mmc", "share_of_atoms": 0.452, "formation_energy_eV_per_atom": -1.956, "structure_is_from": "Alexandria"}, {"formula": "Cs2Li2PuS4", "space_group": "C2/m", "share_of_atoms": 0.375, "formation_energy_eV_per_atom": -1.68, "structure_is_from": "Alexandria"}, {"formula": "Cs2S3", "space_group": "Cmc2_1", "share_of_atoms": 0.119, "formation_energy_eV_per_atom": -1.021, "structure_is_from": "the Materials Project"}, {"formula": "CsPu2S6", "space_group": "Immm", "share_of_atoms": 0.054, "formation_energy_eV_per_atom": -1.545, "structure_is_by_analogy": true}], "energy_above_that_mixture_meV_per_atom": 29}, "structure": {"cell": {"a": 7.011, "b": 12.291, "c": 8.286, "beta": 106.42}, "sites": [["Cs", "2a", 0, 0, 0], ["Cs", "4g", 0, 0.3429, 0], ["Li", "2d", 0, 0.5, 0.5], ["Pu", "4h", 0, 0.1669, 0.5], ["S", "4i", 0.2112, 0, 0.6755], ["S", "8j", 0.2363, 0.3235, 0.6835]], "relaxed_in": "r²SCAN+rVV10", "before_relaxation": {"source": "a calculated one from the Alexandria database", "space_group": "C2/m", "cell": {"a": 7.11, "b": 12.349, "c": 8.297, "beta": 106.39}, "sites": [["Cs", "2a", 0, 0, 0], ["Cs", "4g", 0, 0.3416, 0], ["Li", "2d", 0, 0.5, 0.5], ["Pu", "4h", 0, 0.167, 0.5], ["S", "4i", 0.2081, 0, 0.6738], ["S", "8j", 0.2364, 0.3229, 0.6796]]}}, "notes_on_the_results": {"notes": ["Through its 6 S, Li shares edges with 6 Pu. Through its 6 S, Pu shares edges with 3 Li and 3 Pu. That count leaves out Cs.", "The formation energy is relative to bcc Cs, bcc Li, distorted δ-Pu (not its usual form, antiferromagnetic in r²SCAN+rVV10, unlike the real metal) and orthorhombic S₈.", "The magnetic order is undecided, since an order that lay near or below parallel spins in rougher runs has no final run on this structure.", "A distortion to a lower symmetry strains the crystal by up to 0.8% and shifts atoms by up to 0.01 Å, which is averaged out in the structure that is given.", "The band gap is direct, at Γ. Both edges of the gap belong to the majority spin. r²SCAN puts the filled 5f levels of plutonium too high and the empty ones too low, so the real gap may be much wider than r²SCAN's.", "Spin–orbit coupling changes the gap by at most a third, and on average narrows the direct gaps by under a third of the least one, so the bands are taken not to be inverted by it."]}, "run_times": {"relaxation_and_ground_state": ["The learned potential PET-OMat, first guess at the structure, which DFT may not use (12 atoms): 7 s on 4 vCPUs (AMD EPYC).", "r²SCAN+rVV10 single point (12 atoms, 30 k-points, spin-polarised): 2.6 min on 4 vCPUs (Intel Xeon).", "r²SCAN+rVV10 single point, 17 runs (spin-polarised): from 21 s (12 atoms, 4×4×4 k-mesh, light settings) to 2.5 min (24 atoms, 32 k-points, light settings) on 16 vCPUs, summing to 23 min.", "r²SCAN+rVV10 relaxation, 7 runs (spin-polarised): from 89 s (12 atoms, 108 k-points, 2 steps) to 20 min (24 atoms, 32 k-points, 10 steps) on 16 vCPUs (Intel Xeon), summing to 58 min.", "r²SCAN+rVV10 single point with band energies, 3 runs (12 atoms, spin-polarised): from 95 s (140 k-points, bands at 7 k-points) to 4.4 min (140 k-points, bands at 197 k-points) on 16 vCPUs, summing to 7.6 min.", "r²SCAN+rVV10+SOC single point with band energies, 2 runs (12 atoms, 48 k-points): 23 min (bands at 16 k-points) and 36 min (with a search for the band edges over many further k-points) on 16 vCPUs (Intel Xeon).", "Together these used 39 vCPU-hours."]}}